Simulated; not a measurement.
{"formula": "BaCaAg2As2", "space_group": "P-3m1", "property": "lattice thermal conductivity", "of": {"temperature_K": 600}, "method": {"name": "the phonons' Boltzmann equation with three-phonon, four-phonon and isotope scattering, and wave-like tunnelling between branches, on forces from r²SCAN+rVV10", "program": "The DFT code, phono3py 4.13 and FourPhonon 1.3, with our own scripts for the force constants", "known_error": "In our tests near 300 K, some in PBEsol, crystals that were too anharmonic for this method or had imaginary modes came out at 0.3 to 4 times the measured value."}, "notes": ["Ba and Ca are ordered here on sites with like surroundings, over which a real sample may mix them at random. The conductivity is the ordered model's. Scattering by disorder is left out, so the disordered alloy's may be several times lower, above all where it mixes unlike masses.", "Wavevectors q are in the reciprocal axes of the conventional cell."], "caution": "Some of these results are doubtful; see the notes after them.", "values": {"conductivity_W_per_m_K": null}, "structure": {"cell": {"a": 4.533, "c": 8.227}, "sites": [["Ba", "1a", 0, 0, 0], ["Ca", "1b", 0, 0, 0.5], ["Ag", "2d", "1/3", "2/3", 0.2897], ["As", "2d", "1/3", "2/3", 0.7307]], "relaxed_in": "r²SCAN+rVV10", "starting_structure": "a calculated one from the Alexandria database"}, "ground_state": {"method": "r²SCAN+rVV10", "program": "dft", "energy_above_hull_meV_per_atom": 18, "magnetic_order": "none"}, "notes_on_the_results": {"notes": ["The conductivity isn't settled, since in displacements as large as thermal motion's at 600 K the cubic forces are 30.9% of the harmonic ones, and we trust force constants of the lattice at rest only up to 30%. Its phonons' widths are on average 6.4% of their frequencies. The fitted force constants give no imaginary phonon.", "The solution itself came to 0.97 W/(m K), as a mean over directions. That and the figures below may be far off, and count as no values. In our tests, crystals that were too anharmonic mostly came out at 0.4 to 0.9 times their measured conductivities, but CuI at 4 times. The force constants were fitted to the forces in 124 randomly displaced supercells, with Born charges found by perturbation theory with r²SCAN.", "By direction, the solution came to 1.10 W/(m K) in the plane of a and b, and 0.70 along c.", "The heat capacity is 1.68 MJ/(m³ K). In displacements as large as classical thermal motion's, the cubic forces are 31% of the harmonic ones. The strongest bonds set that figure, which says little of a loosely held atom. Over all the modes, most of which carry little heat, the phonons' widths are on average 6.4% of their frequencies. Four-phonon collisions make 23% of the scattering of those that carry the heat.", "Half of the heat is carried by phonons below 44 cm⁻¹, and nine tenths below 93, in a spectrum that reaches 215. Half is carried by free paths of over 7.4 nm, in modes that hold 1.4% of the heat capacity. Half is carried by phonons that are faster than 2.0 km/s, and half by those that live longer than 3.0 ps. These medians follow whichever modes still carry the heat, so more scattering can raise them.", "By frequency, in steps of 20 cm⁻¹ from zero, the shares of the heat are 15, 29, 19, 21, 8, 2, 0 and 1%, with 5% above 160. By branch, counted from the lowest at each wavevector, the first 6 carry 16, 21, 27, 7, 7 and 6%, and the other 12 together 16%.", "These are the 8 modes with the largest shares of the heat on this mesh of 2,025 wavevectors, each with its number of equivalent wavevectors, its frequency, speed and lifetime, and their joint share: branch 3 at q = (1/15, 0, 0), ×6, 26 cm⁻¹, 4.6 km/s, 16 ps, 6.7%; branch 3 at q = (0, 0, 1/9), ×2, 15 cm⁻¹, 3.2 km/s, 59 ps, 3.5%; branch 2 at q = (1/15, 0, 0), ×6, 14 cm⁻¹, 2.5 km/s, 25 ps, 3.2%; branch 3 at q = (0, 1/15, 1/9), ×6, 28 cm⁻¹, 3.9 km/s, 9.9 ps, 2.5%; branch 3 at q = (1/15, 0, 1/9), ×6, 32 cm⁻¹, 4.4 km/s, 7.6 ps, 2.4%; branch 1 at q = (1/15, 0, 0), ×6, 12 cm⁻¹, 2.2 km/s, 13 ps, 1.4%; branch 1 at q = (1/15, 0, 1/9), ×6, 15 cm⁻¹, 1.9 km/s, 22 ps, 1.3%; branch 1 at q = (0, 1/15, 1/9), ×6, 16 cm⁻¹, 2.2 km/s, 17 ps, 1.3%. The modes nearest Γ also stand for the longer waves that the mesh misses, so their shares, and those of the lowest frequencies, depend on the mesh. The four-phonon rates are sampled at random, so the lifetime and share of a mode that is scattered mostly that way can be far off.", "It would be 30% higher without four-phonon scattering, the same with one isotope of each element, and the same by relaxation times, which treat every collision as resisting the flow. Tunnelling between modes gives 18% of it, or 0.17 W/(m K), which is left out of the shares of the heat above. Our own correction for the longest sound waves, which phono3py's mesh samples poorly, gives 9% of the conductivity. In grains of 100 nm, whose walls scatter every phonon, it is 0.84 W/(m K), or 87% as much. That includes 0.17 W/(m K) of tunnelling, which was calculated again with the walls' scattering added to the modes' widths. Of the heat in those grains, tunnelling aside, half is carried below 52 cm⁻¹ and nine tenths below 98, and the lowest three branches carry 57%. With tunnelling, the conductivity within such a grain is 0.97 W/(m K) along a, 0.97 along b and 0.58 along c. Tunnelling isn't calculated again for the mean values without four-phonon scattering and with one isotope of each element, but is held at 0.17 W/(m K).", "By the fitted force constants, the lowest optical mode at Γ is 42 cm⁻¹, moving the atoms mostly along c, with 64% of its kinetic energy on As and 34% on Ag; and the lowest mode of the waves that double the cell, at M, is 35 cm⁻¹, with 69% of its kinetic energy on Ag and 15% on Ba. Under 40 cm⁻¹ the fit can be off by tens of cm⁻¹, and can hide a weak instability. A mode can be low because its atoms are heavy, so these shares needn't show which atom is held most loosely.", "At 600 K its phonons are strongly damped. Heat then also shifts their frequencies, which is left out, and can change the value by a third or more.", "A separate calculation of its harmonic spectrum, by frozen waves, found no imaginary mode at its own wavevectors.", "The remaining notes are on the crystal's structure and ground state.", "In r²SCAN+rVV10, a gap as narrow as this crystal's is often half the real one, or less."]}, "run_times": {"this_property": ["Drawing of randomly displaced supercells: 1 s on 4 vCPUs (AMD EPYC).", "r²SCAN+rVV10 single point, 128 runs: from 8 s (18 atoms, 48 k-points) to 41 s (30 atoms, 60 k-points) on 16 vCPUs (AMD EPYC), summing to 44 min.", "r²SCAN DFPT permittivity and Born charges with their ground state (6 atoms, 320 k-points, further k-points of its own for the field's response): 71 s on 16 vCPUs (AMD EPYC).", "phono3py and FourPhonon, phonon Boltzmann transport with three-phonon scattering and randomly sampled four-phonon processes, after a fit of force constants to given forces (6 atoms, 2,025 three-phonon q-points): 2.5 min on 16 vCPUs (AMD EPYC).", "Together these used 13 vCPU-hours."]}}